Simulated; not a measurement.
{"formula": "NaCuSnCl6", "space_group": "P-31c", "property": "electric field gradients and quadrupole couplings", "method": {"name": "r²SCAN+rVV10", "program": "dft", "known_error": "In our tests on 74 crystals, 83 quadrupole couplings of various elements lay typically 10% from the measured ones, and within 25% four times in five, though small ones can be far off."}, "notes": ["The gradients are for atoms at rest. Vzz is the tensor's principal value of largest size. A coupling is the size of eQVzz/h, for the isotope's tabulated quadrupole moment Q (Stone, IAEA, INDC(NDS)-0833, 2021).", "Spin–orbit coupling is left out, which can move the gradients at and beside Sn. In our tests it moved some heavy elements' by next to nothing, and Bi's in Bi₂Se₃ by over half.", "The remaining notes are on the crystal's structure and ground state.", "r²SCAN binds monovalent Cu in halides too weakly against divalent Cu and the metal, by 0.3 to 0.5 eV for each Cu atom in our tests against measurement. So it makes the real CuCl, CuBr and CuI unstable, and halides with less Cu too stable.", "r²SCAN+rVV10 puts Cu's and Ag's filled d levels too high, so such a compound's gap is typically 1 to 2 eV too narrow, and can close."], "values": {"sites": {"Na": {"Vzz_1e21_V_per_m2": -0.122, "asymmetry": 0.0, "isotope": "23Na", "quadrupole_coupling_size_MHz": 0.306, "highest_NQR_line_MHz": 0.153}, "Cu": {"Vzz_1e21_V_per_m2": 0.58, "asymmetry": 0.0, "Vzz_axis": "along c", "isotope": "63Cu", "quadrupole_coupling_size_MHz": 3.06, "highest_NQR_line_MHz": 1.53}, "Sn": {"Vzz_1e21_V_per_m2": 0.6, "asymmetry": 0.0}, "Cl": {"Vzz_1e21_V_per_m2": 15.8, "asymmetry": 0.54, "isotope": "35Cl", "quadrupole_coupling_size_MHz": 31.2, "highest_NQR_line_MHz": 16.3}}}, "structure": {"cell": {"a": 6.379, "c": 11.965}, "sites": [["Na", "2b", 0, 0, 0], ["Cu", "2c", "1/3", "2/3", 0.25], ["Sn", "2d", "2/3", "1/3", 0.25], ["Cl", "12i", 0.0052, 0.3604, 0.6333]], "relaxed_in": "r²SCAN+rVV10", "starting_structure": "a calculated one from the Alexandria database"}, "ground_state": {"method": "r²SCAN+rVV10", "program": "dft", "energy_above_hull_meV_per_atom": 25, "magnetic_order": "none"}, "notes_on_the_results": {"notes": ["By Löwdin's projections, Cu's d orbitals hold 9.87 electrons, and dxy + dx²−y² − (dxz + dyz)/2 − dz² is 0.00, with z along the axis of Vzz. These counts move charge from anions to cations, so they compare only between sites with like neighbours, and to about 0.03 electron. A positive imbalance makes Vzz more positive, but uneven p orbitals, which aren't counted, often outweigh it."]}, "run_times": {"this_property": ["r²SCAN+rVV10 single point with electric field gradients (18 atoms, 144 k-points): 10 s on 16 vCPUs (Intel Xeon).", "r²SCAN+rVV10 single point (18 atoms, 144 k-points): 23 s on 16 vCPUs (Intel Xeon).", "Together these used 8.8 vCPU-minutes."]}}